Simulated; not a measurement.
{"formula": "C10H8CoN6O4S2", "space_group": "P-1", "property": "electric field gradients and quadrupole couplings", "method": {"name": "r²SCAN+rVV10", "program": "dft", "known_error": "In our tests on 74 crystals, none a known magnet or with a U, 83 quadrupole couplings lay typically 10% from the measured ones, but small ones can be far off, and in four salts with nearly degenerate d orbitals Fe's Mössbauer splittings were mostly 1.6 to 3 times too large."}, "notes": ["The gradients are for atoms at rest. Vzz is the tensor's principal value of largest size. A coupling is the size of eQVzz/h, for the isotope's tabulated quadrupole moment Q (Stone, IAEA, INDC(NDS)-0833, 2021). A site's number counts its element's sites in the structure's order.", "The gradients are those of the magnetic state, whose order, uneven filling of the orbitals or slight distortion can give a site a gradient or an asymmetry that the structure's symmetry forbids. Where it makes a site's atoms differ, the largest is given. An NQR line leaves out the hyperfine field of that order, which would split it.", "Our tests had no ²H, and no ¹⁴N in a molecule. Where water or a CH₃, NH₃ or NH₄ group turns, a measured coupling is an average, and can be far smaller.", "The remaining notes are on the crystal's structure and ground state.", "Without a U, the gap in r²SCAN+rVV10 of a compound with moments on an open d shell can be several times too narrow.", "r²SCAN+rVV10 can choose the wrong magnetic order, or give one to a crystal that really has none."], "structure": {"cell": {"a": 6.831, "b": 6.985, "c": 7.998, "alpha": 83.85, "beta": 65.76, "gamma": 75.52}, "sites": [["Co", "1a", 0, 0, 0], ["C", "2i", 0.1689, 0.2953, 0.6756], ["C", "2i", 0.1898, 0.9072, 0.5187], ["C", "2i", 0.1962, 1.0053, 0.3597], ["C", "2i", 0.3402, 0.5448, 0.9332], ["C", "2i", 0.4261, 0.3526, 0.9655], ["O", "2i", 0.0121, 0.181, 0.1867], ["O", "2i", 0.3375, 0.8769, 0.9367], ["N", "2i", 0.0064, 0.0957, 0.3411], ["N", "2i", 0.0874, 0.2102, 0.8132], ["N", "2i", 0.4145, 0.6924, 0.9681], ["H", "2i", 0.2159, 0.5877, 0.8771], ["H", "2i", 0.3361, 0.8318, 0.5414], ["H", "2i", 0.3479, 0.0172, 0.2449], ["H", "2i", 0.3681, 0.2308, 0.9436], ["S", "2i", 0.2848, 0.4081, 0.4873]], "relaxed_in": "r²SCAN+rVV10", "starting_structure": "a measured one from the Crystallography Open Database"}, "values": {"sites": {"Co": {"Vzz_1e21_V_per_m2": -15.4, "asymmetry": 0.52, "Vzz_axis": "at 14° to its shortest bond (to N)", "isotope": "59Co", "quadrupole_coupling_size_MHz": 156, "highest_NQR_line_MHz": 32.5}, "C1": {"Vzz_1e21_V_per_m2": -3.32, "asymmetry": 0.07}, "C2": {"Vzz_1e21_V_per_m2": -3.06, "asymmetry": 0.26}, "C3": {"Vzz_1e21_V_per_m2": -2.88, "asymmetry": 0.2}, "C4": {"Vzz_1e21_V_per_m2": -3.25, "asymmetry": 0.25}, "C5": {"Vzz_1e21_V_per_m2": -3.02, "asymmetry": 0.21}, "O1": {"Vzz_1e21_V_per_m2": 25.3, "asymmetry": 0.58, "isotope": "17O", "quadrupole_coupling_size_MHz": 15.7, "highest_NQR_line_MHz": 4.45}, "O2": {"Vzz_1e21_V_per_m2": 25.4, "asymmetry": 0.43, "isotope": "17O", "quadrupole_coupling_size_MHz": 15.7, "highest_NQR_line_MHz": 4.57}, "N1": {"Vzz_1e21_V_per_m2": 4.19, "asymmetry": 0.4, "isotope": "14N", "quadrupole_coupling_size_MHz": 2.07, "highest_NQR_line_MHz": 1.76}, "N2": {"Vzz_1e21_V_per_m2": -2.25, "asymmetry": 0.2, "isotope": "14N", "quadrupole_coupling_size_MHz": 1.11, "highest_NQR_line_MHz": 0.886}, "N3": {"Vzz_1e21_V_per_m2": 4.08, "asymmetry": 0.26, "isotope": "14N", "quadrupole_coupling_size_MHz": 2.02, "highest_NQR_line_MHz": 1.64}, "H1": {"Vzz_1e21_V_per_m2": 2.66, "asymmetry": 0.09, "isotope": "2H", "quadrupole_coupling_size_MHz": 0.184, "highest_NQR_line_MHz": 0.142}, "H2": {"Vzz_1e21_V_per_m2": 2.64, "asymmetry": 0.1, "isotope": "2H", "quadrupole_coupling_size_MHz": 0.182, "highest_NQR_line_MHz": 0.141}, "H3": {"Vzz_1e21_V_per_m2": 2.72, "asymmetry": 0.1, "isotope": "2H", "quadrupole_coupling_size_MHz": 0.188, "highest_NQR_line_MHz": 0.146}, "H4": {"Vzz_1e21_V_per_m2": 2.74, "asymmetry": 0.09, "isotope": "2H", "quadrupole_coupling_size_MHz": 0.189, "highest_NQR_line_MHz": 0.146}, "S": {"Vzz_1e21_V_per_m2": 20.3, "asymmetry": 0.09, "isotope": "33S", "quadrupole_coupling_size_MHz": 34.0, "highest_NQR_line_MHz": 17.0}}}, "ground_state": {"method": "r²SCAN+rVV10", "program": "dft", "energy_above_hull_meV_per_atom": 480, "magnetic_order": "antiferromagnetic"}, "notes_on_the_results": {"notes": ["By Löwdin's projections, Co's d orbitals hold 7.24 electrons, and dxy + dx²−y² − (dxz + dyz)/2 − dz² is −0.36, with z along the axis of Vzz. These counts move charge from anions to cations, so they compare only between sites with like neighbours, and to about 0.03 electron. A positive imbalance makes Vzz more positive, but uneven p orbitals, which aren't counted, often outweigh it."]}, "run_times": {"this_property": ["r²SCAN+rVV10 single point with electric field gradients (62 atoms, 72 k-points, spin-polarised): 3.2 min on 16 vCPUs (AMD EPYC).", "r²SCAN+rVV10 single point (62 atoms, 72 k-points, spin-polarised): 3.9 min on 16 vCPUs (AMD EPYC).", "Together these used 1.9 vCPU-hours."]}}